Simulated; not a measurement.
{"formula": "Ca5Ga3", "space_group": "I4/mcm", "property": "phonon-limited electrical resistivity", "method": {"name": "An attempt at harmonic phonons and their coupling to each spin's electrons by linear response in PBEsol, without spin–orbit coupling", "program": "dft", "known_error": "It leaves out magnons and disorder of the spins, and in our tests it gave 0.24 to 0.79 times the measured resistivities of seven magnets that are ordered at 300 K, and Fe's current a polarisation of 21%, against 77% measured in a film (arXiv:2412.20531)."}, "notes": ["It's in PBEsol since we don't run r²SCAN's linear response on magnets."], "caution": "The crystal's structure or ground state is in some doubt; see the notes after the results.", "structure": {"cell": {"a": 7.914, "c": 14.886}, "sites": [["Ca", "4c", 0, 0, 0], ["Ca", "16l", 0.1789, 0.6789, 0.1436], ["Ga", "4a", 0, 0, 0.25], ["Ga", "8h", 0.391, 0.891, 0]], "relaxed_in": "r²SCAN", "starting_structure": "a calculated one from the Materials Project"}, "values": {"resistivity_300K_microohm_cm": null}, "ground_state": {"method": "r²SCAN", "program": "dft", "energy_above_hull_meV_per_atom": 6, "magnetic_order": "ferromagnetic", "kind_of_order_is_decided_in_this_method": false}, "notes_on_the_results": {"notes": ["No value is given. PBEsol loses its moments, so the response would be of another state than the ground state's. Either state may be the real one.", "The remaining notes are on the crystal's structure and ground state.", "The magnetic order is undecided, since the lowest states are too close to rank with confidence. DFT often gives a metal weak moments that the real one lacks, so this one's may not be real."]}, "run_times": {"this_property": ["PBEsol single point, 2 runs (16 atoms): 16 s (3×3×3 k-mesh, spin-polarised) and 29 s (200 k-points) on 4 vCPUs (Intel Xeon).", "PBEsol single point (16 atoms, 200 k-points, spin-polarised): 20 s on 16 vCPUs (Intel Xeon).", "PBEsol relaxation (16 atoms, 5×5×5 k-mesh, 5 steps): 10 s on 16 vCPUs (Intel Xeon).", "Together these used 11 vCPU-minutes."]}}